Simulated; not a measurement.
{"material": "CuSn with Al on 5 of 10 Sn sites", "family": "alloyed compounds of solder joints and wire bonds", "design": {"compound": "CuSn", "pad_additive": "none", "pad_percent": 20, "solder_additive": "Al", "solder_percent": 50}, "formula": "Cu2SnAl", "started_from": "a structure of the plain compound from a list of calculated crystals, which a learned potential may have relaxed", "space_group_of_that_start": "P6_3/mmc", "method": "r²SCAN, at 0 K, with the cell and atoms relaxed and without spin–orbit coupling", "check_against_measurements": {"summary": "For plain compounds the change of volume passed its check against diffraction, where differences between two missed by 1.6 percentage points (root mean square, 106 crystals), or 2.1 for those of Fe and Co (19). So did an additive's effect on it in alloys without Fe or Co, missing by 0.8 in 10 series. The heat was compared with calorimetry on 52 crystals, and on 11 additions, whose effects it missed by 3.7 kJ for each mole of atoms, against a bar of 2.5, and the energy above rivals is unchecked.", "properties": {"change of volume": {"bar": "missed, with an error in an additive's effect of 1.01 percentage points in alloys with Fe or Co, the only ones that missed, against a bar of 1 and 1.7 for predicting no change", "least_change_taken_as_resolved": "2.2 percentage points"}, "heat of reaction": {"bar": "missed, with an error in a change of 11 kJ for each mole of atoms, against a bar of 8 and 27 for predicting no change", "least_change_taken_as_resolved": "11.1 kJ/mol of atoms"}}}, "warnings": "The compound is in the lowest of the ordered structures that were tried, which isn't always the one that is known, and it may form only when hot or under pressure. Most measured compounds of Cu, Ni, Fe and Co give out more heat than is calculated, so a positive heat needn't mean that one doesn't form. The rivals are the elements and a list of binary compounds, calculated in the same way, with no solid solutions or ternary compounds. Phonons aren't tested.", "volume_change_on_forming_from_the_solid_elements_percent": 1.06, "heat_of_formation_kJ_per_mole_of_atoms": -3.2, "energy_above_its_rivals_kJ_per_mole_of_atoms": 13.5, "rivals_lowest_mixture_by_shares_of_the_atoms": {"Sn": 0.25, "Cu9Al4": 0.65, "CuAl": 0.1}, "largest_move_of_an_atom_on_relaxing_angstrom": 0.21, "largest_strain_of_the_cells_shape_percent": 2.3, "passes_the_test_of_stability": false, "test_of_stability": "On relaxing, no atom moves by over 0.6 Å and the cell's shape strains by at most 12%. The crystal also lies at most 5 kJ for each mole of atoms above its rivals, or, if the compound without additives already lies above its own rivals, at most 5 kJ more than that.", "volume_cubic_angstrom_per_atom": 16.765, "density_g_per_cm3": 6.755, "structure_before_relaxing": {"cell_angstrom": [[6.2534, 0.0, 0.0], [0.0, 6.8826, 0.0], [-0.0592, -3.4413, 7.6706]], "symbols": ["Cu", "Cu", "Al", "Al", "Cu", "Cu", "Al", "Al", "Cu", "Cu", "Al", "Sn", "Cu", "Cu", "Sn", "Sn", "Cu", "Cu", "Sn", "Sn"], "fractional_positions": [[0.2, 0.4, 0.8], [0.5, 0.5, 0.0], [0.55, 0.51667, 0.7], [0.85, 0.28333, 0.9], [0.4, 0.8, 0.6], [0.7, 0.9, 0.8], [0.75, 0.91667, 0.5], [0.05, 0.68333, 0.7], [0.6, 0.2, 0.4], [0.9, 0.3, 0.6], [0.95, 0.31667, 0.3], [0.25, 0.08333, 0.5], [0.0, 0.0, 0.0], [0.3, 0.1, 0.2], [0.35, 0.11667, 0.9], [0.65, 0.88333, 0.1], [0.8, 0.6, 0.2], [0.1, 0.7, 0.4], [0.15, 0.71667, 0.1], [0.45, 0.48333, 0.3]]}, "structure_after_relaxing": {"cell_angstrom": [[6.3671, -0.0231, 0.04], [-0.0251, 6.775, 0.0436], [0.001, -3.3383, 7.7515]], "symbols": ["Cu", "Cu", "Al", "Al", "Cu", "Cu", "Al", "Al", "Cu", "Cu", "Al", "Sn", "Cu", "Cu", "Sn", "Sn", "Cu", "Cu", "Sn", "Sn"], "fractional_positions": [[0.20682, 0.42332, 0.78973], [0.51098, 0.50052, -0.00959], [0.57405, 0.51413, 0.69797], [0.85184, 0.29463, 0.89426], [0.39392, 0.78367, 0.60852], [0.70466, 0.90539, 0.79362], [0.75912, 0.90341, 0.50285], [0.02449, 0.68673, 0.69589], [0.60485, 0.18731, 0.40893], [0.89633, 0.30001, 0.60285], [0.94073, 0.31141, 0.30569], [0.24252, 0.08196, 0.50486], [-0.00421, 0.02139, -0.0024], [0.28964, 0.10555, 0.20409], [0.34916, 0.11968, 0.89435], [0.65709, 0.89108, 0.10227], [0.8039, 0.58637, 0.1998], [0.09273, 0.68685, 0.40444], [0.14363, 0.71163, 0.09378], [0.45773, 0.48497, 0.30808]]}, "additives_sites": "One ordered arrangement, the lowest that the learned potential PET-MAD found on relaxing candidates. It also gave the starting volume.", "unused_percentage": "Where the design's additive is \"none\", nothing is added, and the percentage beside it has no effect.", "run_times": ["search of arrangements with the learned potential PET-MAD (20 atoms): 99 s on 16 vCPUs (AMD EPYC).", "r²SCAN relaxation of the cell, 2 runs (20 atoms): 687 to 1,632 s each on 16 vCPUs (AMD EPYC, Intel Xeon).", "r²SCAN bands in the DFT code (20 atoms): 147 s on 16 vCPUs (Intel Xeon)."]}